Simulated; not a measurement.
{"formula": "Sc3Co4As4", "space_group": "Immm", "property": "relaxed structure and formation energy", "method": {"name": "r²SCAN", "program": "dft", "known_error": "On magnetic metals in our tests, it missed measured formation enthalpies by 0.08 eV per atom and volumes by 2% on average. Its competing phases and elements may have used any of our builds. Put on one zero, their energies agreed within 0.13 meV per atom in nine of ten, but about one magnetic run in fifty ended in another state."}, "notes": ["A learned potential took the relaxation's first steps, and DFT finished it. No distortion of lower symmetry was looked for, except any that an order of spins or orbitals brings, so the crystal may be unstable against one.", "The hull is built from a list of measured and predicted phases of these elements, in the same method. Most of those were relaxed by a learned potential and then loosely by DFT, which in a few left the potential's cell as it was.", "In our tests the cohesive energies of 22 transition metals missed by 0.4 eV per atom on average, and a compound carries its elements' errors in proportion.", "The states at the Fermi level are averaged over about 0.1 eV.", "A label such as Sc1 counts that element's sites, in the structure's order.", "The formation energy is relative to hcp Sc (ferromagnetic in r²SCAN, unlike the real metal; the moments lower that metal by about 40 meV per Sc atom), ferromagnetic fcc Co (lower in r²SCAN than its usual form) and black As (not its usual form).", "Our list of phases has no other structure of this formula, so none was compared.", "r²SCAN puts the magnetic metals Cr, Fe and Co too low in energy beside many of their compounds, so one that has been made can seem unstable, most of all where that element is among its competing phases. In our tests, the formation energies of CoSb, Co₂P, Zr₂Co, HfCo₂, FeGe, FeSi and Cr₃Si lay about 0.1 to 0.2 eV per atom above measured ones, but those of Pt's alloys with Cr or Fe (CrPt₃, FePt, FePt₃ and Fe₃Pt) lay about as far below.", "r²SCAN can give a metal moments that are too large, or that the real one lacks, and can choose the wrong order."], "structure": {"cell": {"a": 3.834, "b": 6.631, "c": 12.66}, "sites": [["Sc", "2a", 0, 0, 0], ["Sc", "4j", 0.5, 0, 0.3732], ["Co", "8l", 0, 0.3001, 0.3216], ["As", "4h", 0, 0.2107, 0.5], ["As", "4i", 0, 0, 0.2177]], "relaxed_in": "r²SCAN", "before_relaxation": {"source": "a calculated one, made by putting other elements into a structure from the Materials Project or the Crystallography Open Database and relaxing it with the learned potential PET-OMat", "space_group": "Immm", "cell": {"a": 3.856, "b": 6.643, "c": 12.693}, "sites": [["Sc", "2a", 0, 0, 0], ["Sc", "4j", 0.5, 0, 0.374], ["Co", "8l", 0, 0.3, 0.3219], ["As", "4h", 0, 0.2075, 0.5], ["As", "4i", 0, 0, 0.2178]]}}, "values": {"formation_energy_eV_per_atom": -0.804, "energy_above_hull_meV_per_atom": 103, "cohesive_energy_eV_per_atom": 4.66, "band_gap_eV": 0.0, "states_at_fermi_level_per_eV_per_atom": 0.29, "unenhanced_sommerfeld_coefficient_mJ_per_K2_per_mol_of_atoms": 0.68, "density_g_per_cm3": 6.92, "volume_Å3_per_atom": 14.63, "magnetic_order": "antiferromagnetic", "kind_of_order_is_decided_in_this_method": true, "net_moment_μB_per_formula_unit": 0.0, "dimensions_of_bonding": 3, "is_polar": false, "nearest_neighbours_Å": {"Co–As": 2.33, "Sc–As": 2.71}, "neighbours": {"Sc1": "6 As (4 at 2.71 and 2 at 2.76 Å), 8 Co at 3.25 Å and 4 Sc at 3.68 Å [ScAs₆ octahedron]", "Sc2": "6 As (2 at 2.75 and 4 at 2.86 Å), 6 Co (2 at 2.80 and 4 at 2.84 Å) and 3 Sc (1 at 3.21 and 2 at 3.68 Å) [distorted ScAs₆ trigonal prism; 2 more As at 3.51 Å]", "Co": "4 As (1 at 2.33, 2 at 2.38 and 1 at 2.39 Å), 3 Co (1 at 2.65 and 2 at 2.72 Å) and 5 Sc (1 at 2.80, 2 at 2.84 and 2 at 3.25 Å) [CoAs₄ tetrahedron]", "As1": "2 Co at 2.33 Å (151° apart), 6 Sc (2 at 2.71 and 4 at 2.86 Å) and 1 As at 2.79 Å", "As2": "6 Co (4 at 2.38 and 2 at 2.39 Å) and 3 Sc (2 at 2.75 and 1 at 2.76 Å)"}, "lowest_mixture_of_other_formulas": [{"formula": "ScAs", "space_group": "Fm-3m", "share_of_atoms": 0.545, "formation_energy_eV_per_atom": -1.593, "structure_is_from": "the Materials Project"}, {"formula": "Co", "share_of_atoms": 0.318}, {"formula": "CoAs2", "space_group": "P2_1/c", "share_of_atoms": 0.136, "formation_energy_eV_per_atom": -0.277, "structure_is_from": "the Materials Project"}], "energy_above_that_mixture_meV_per_atom": 103}, "notes_on_the_results": {"notes": ["Through its 6 As, Sc1 shares edges with 6 Sc and 8 Co, and corners with 12 Sc (Sc–As–Sc 136 to 145°) and 4 Co. Through its 6 As, Sc2 shares faces with 3 Sc, edges with 4 Sc and 6 Co, and corners with 6 Sc (Sc–As–Sc 136 to 145°) and 8 Co. Through its 4 As, Co shares edges with 5 Sc and 3 Co, and corners with 5 Sc and 10 Co (Co–As–Co 107 to 156°).", "Its electrons could fill whole bands, but these overlap the next by at least 1.00 eV."]}, "run_times": {"relaxation_and_ground_state": ["r²SCAN single point, 4 runs (11 atoms): from 18 s (300 k-points, light settings) to 85 s (648 k-points, spin-polarised) on 4 vCPUs (Intel Xeon), summing to 2.3 min.", "r²SCAN single point, 20 runs (spin-polarised): from 12 s (11 atoms, 300 k-points, light settings) to 71 s (22 atoms, 150 k-points, light settings) on 16 vCPUs, summing to 13 min.", "r²SCAN relaxation, 2 runs (spin-polarised): 59 s (11 atoms, 240 k-points, 5 steps) and 4.7 min (22 atoms, 112 k-points, 6 steps) on 4 vCPUs (Intel Xeon 6975P-C).", "r²SCAN relaxation, 2 runs (22 atoms, 112 k-points, spin-polarised): 65 s (5 steps) and 95 s (6 steps) on 16 vCPUs (Intel Xeon).", "r²SCAN single point with band energies (22 atoms, 324 k-points, bands at 150 k-points, spin-polarised): 88 s on 16 vCPUs (Intel Xeon).", "Together these used 5.0 vCPU-hours."]}}